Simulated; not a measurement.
{"formula": "Nb2VO6", "space_group": "P4_2/mnm", "property": "dielectric response", "method": {"name": "r²SCAN+U (U = 1 eV on V) finite displacements for the vibrations and the Born charges, by forces and Berry phases, and HSE06 perturbation theory for the electronic permittivity, at 0 K, in its magnetic order and averaged over that order's domains", "program": "dft", "known_error": "In our tests of this method on magnetic insulators in which HSE06 gave a value, most of them with a U, the electronic permittivity was typically 5% from the measured one (12 crystals, whose mean errors reached 10%), and the static one typically 7% (15, many measured at room temperature, whose mean errors reached 21%)."}, "notes": ["Perturbation theory here doesn't take r²SCAN with spin, so the electronic permittivity is HSE06's, on the same structure.", "The indices and the reflectance, at normal incidence, hold well below the gap and above the vibrations, and the polarisability is by Clausius and Mossotti's relation. A single permittivity is a mean over directions, and the single index and the reflectance follow from the mean electronic permittivity. The principal indices are listed lowest first, and the birefringence is their spread.", "Tensors have x along a and y in the plane of a and b, and a Born tensor is that of the atom at its site's listed position, with a row for each direction of the field. An element's sites are numbered in the structure's order.", "The listed frequencies are harmonic, at Γ and transverse, with each degenerate set given once, and a negative one is imaginary. Stability away from Γ wasn't calculated.", "The remaining notes are on the crystal's structure and ground state.", "In our tests on oxides, the gap in r²SCAN with a U missed measured ones by 0.5 eV on average, and was about as often too wide as too narrow.", "r²SCAN+U can choose the wrong magnetic order, or give one to a crystal that really has none."], "caution": "Some of these results are doubtful; see the notes after them.", "structure": {"cell": {"a": 4.778, "c": 9.104}, "sites": [["Nb", "4e", 0, 0, 0.3302], ["V", "2a", 0, 0, 0], ["O", "4f", 0.3111, 0.3111, 0], ["O", "8j", 0.2966, 0.2966, 0.3259]], "relaxed_in": "r²SCAN+U (U = 1 eV on V)", "starting_structure": "a guess, made by putting other elements into another crystal's structure, and relaxing or resizing it with learned potentials"}, "values": {"static_permittivity": null, "electronic_permittivity": 7.83, "ionic_permittivity": null, "refractive_index": 2.8, "principal_refractive_indices": [2.664, 2.664, 3.048], "birefringence": 0.384, "reflectance_below_the_gap": 0.224, "electronic_polarisability_Å3_per_formula_unit": 17.2, "static_permittivity_tensor": null, "electronic_permittivity_tensor": [[7.1, 0, 0], [0, 7.1, 0], [0, 0, 9.29]], "born_charges_e": [{"site": "Nb", "mean": 8.41, "tensor": [[7.59, 1.05, 0], [1.05, 7.59, 0], [0, 0, 10.04]]}, {"site": "V", "mean": 0.83, "tensor": [[1.26, 0.25, 0], [0.25, 1.26, 0], [0, 0, -0.02]]}, {"site": "O1", "mean": -2.86, "tensor": [[-1.79, -0.55, 0], [-0.55, -1.79, 0], [0, 0, -5.0]]}, {"site": "O2", "mean": -2.98, "tensor": [[-3.22, -2.03, 1.12], [-2.03, -3.22, 1.12], [0.27, 0.27, -2.52]]}], "infrared_active_frequencies_cm-1": [167, 197, 209, 272, 286, 302, 314, 440, 499, 501, 539, 767], "permittivity_that_each_adds": null, "other_optical_frequencies_cm-1": [-63, 135, 150, 207, 209, 217, 245, 256, 266, 311, 320, 375, 386, 404, 409, 437, 449, 500, 525, 531, 566, 593, 643, 645, 793], "highest_polar_longitudinal_frequency_cm-1": 768}, "ground_state": {"method": "r²SCAN+U", "program": "dft", "energy_above_hull_meV_per_atom": 0, "magnetic_order": "antiferromagnetic"}, "notes_on_the_results": {"notes": ["The static permittivity is too unsure to count as a result. A vibration at Γ is imaginary, at 63i cm⁻¹, so in r²SCAN+U the crystal would distort, unless zero-point motion or heat holds it. The ions' response holds only at a minimum. Moving the atoms along the vibration at 63i cm⁻¹ would lower the space group to P2_1/c or C2/m, or further, depending on how its components are combined. As calculated, the static permittivity would be 37.9 in the plane of a and b and 88.7 along c, with a mean of 54.8.", "The lowest optical vibration's kinetic energy is 100% Nb, and the highest one's 97% O.", "Where the gap without exact exchange is narrow or closed, as it is here, HSE06's electronic permittivity can be far off.", "Whether it has a gap depends on its magnetic state, since it is a metal in at least one other that was tried.", "The structure's symmetry forbids piezoelectricity.", "For comparison, the crystal was relaxed again and calculated wholly in PBEsol, with a U of 2.4 eV on V. Its volume there is 1.1% smaller. That gives a mean electronic permittivity of 12.54 and no firm static one, with the lowest vibration at 38i cm⁻¹. That relaxation, and any run in PBEsol with phonons or Berry phases, count in this record's times, but not in its values."]}, "run_times": {"this_property": ["r²SCAN+U finite-difference Γ-point phonons with their ground state (36 atoms, 90 k-points, spin-polarised): 86 min on 16 vCPUs (AMD EPYC).", "r²SCAN+U single point with Berry-phase polarisation, 31 runs (36 atoms, 128 k-points, spin-polarised): 4.0 to 12 min each on 16 vCPUs, summing to 3.8 h.", "HSE06 single point (36 atoms, 24 k-points, spin-polarised): 11 min on 16 vCPUs (AMD EPYC).", "HSE06 DFPT permittivity and Born charges with their ground state (36 atoms, 24 k-points, spin-polarised): 88 min on 32 vCPUs (AMD EPYC).", "PBEsol+U single point, 4 runs (36 atoms, 24 k-points, spin-polarised): 34 to 53 s each on 4 vCPUs (AMD EPYC), summing to 2.9 min.", "PBEsol+U single point, 2 runs (36 atoms, spin-polarised): 29 s (90 k-points) and 32 s (96 k-points) on 16 vCPUs (AMD EPYC).", "PBEsol+U search for the lowest filling of the orbitals (36 atoms, 12 k-points, spin-polarised, light settings): 25 s on 4 vCPUs (AMD EPYC).", "PBEsol+U relaxation (36 atoms, 54 k-points, spin-polarised, 7 steps): 40 s on 16 vCPUs (AMD EPYC).", "PBEsol+U single point with band energies, 2 runs (36 atoms, 90 k-points, spin-polarised): 35 s (bands at 11 k-points) and 66 s (bands at 63 k-points) on 16 vCPUs (AMD EPYC).", "PBEsol+U DFPT Γ-point phonons, permittivity and Born charges with their ground state (36 atoms, 90 k-points, 360-point k-mesh for the field's response in a reduced basis, spin-polarised): 1.8 h on 32 vCPUs (AMD EPYC).", "Together these used 193 vCPU-hours."]}}